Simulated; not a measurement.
{"formula": "TmCuB5O10", "space_group": "Ibam", "property": "relaxed structure and formation energy", "method": {"name": "r²SCAN", "program": "our DFT code", "known_error": "On compounds of trivalent lanthanides with 4f in the core in our tests, it missed measured volumes by 1.5% and five formation enthalpies by 0.1 eV per atom on average. Its competing phases and elements may have used any of our builds. Put on one zero, their energies agreed within 0.13 meV per atom in nine of ten, but about one magnetic run in fifty ended in another state."}, "notes": ["A learned potential took the relaxation's first steps, and DFT finished it. No distortion of lower symmetry was looked for, except any that an order of spins or orbitals brings, so the crystal may be unstable against one.", "The hull is built from a list of measured and predicted phases of these elements, in the same method. Most of those were relaxed by a learned potential and then loosely by DFT, which in a few left the potential's cell as it was.", "A label such as B1 counts that element's sites, in the structure's order.", "Our list of phases has no other structure of this formula, so none was compared.", "Tm is calculated as trivalent, with its 4f electrons held in the core, so their moment and levels are left out. Its PAW file is pslibrary's, regenerated with an added f projector that was set by agreement with VASP.", "Holding 4f in the core leaves false steps in formation energy from one lanthanide to the next. In our tests against measurement, and relative to La₂O₃, the sesquioxides in plain r²SCAN are bound too weakly by 0.4 eV for each Pr, 0.25 for Nd and 0.1 for Sm, and too strongly by up to 0.1 for Tb to Er and 0.2 for Tm. Gd's and Lu's, with 4f in the valence, are 0.15 and 0.2 too weak on that scale. The steps are smaller in alloys. The energy above the hull mostly cancels these steps. A frozen 4f shell overstates the lanthanides' contraction. In our r²SCAN tests against measured cells, insulators' volumes were typically 2% too large with Pr or Nd and 1 to 2% too small with Dy to Tm, against 0.5% too large with Y, La or Lu. Tm's empty 4f level may really lie below the conduction band, and narrow the gap.", "r²SCAN can choose the wrong magnetic order, or give one to a crystal that really has none."], "caution": "Some of these results are doubtful; see the notes after them.", "values": {"formation_energy_eV_per_atom": -2.612, "energy_above_hull_meV_per_atom": 22, "band_gap_eV": 1.76, "gap_is_direct": false, "least_direct_gap_eV": 1.81, "density_g_per_cm3": 4.5, "volume_Å3_per_atom": 9.68, "magnetic_order_without_4f_moments": "ferromagnetic", "kind_of_order_is_decided_in_this_method": false, "net_moment_without_4f_moments_μB_per_formula_unit": 1.0, "dimensions_of_bonding": 3, "is_polar": false, "nearest_neighbours_Å": {"B–O": 1.34, "Cu–O": 1.97, "Tm–O": 2.22}, "neighbours": {"Tm": "8 O (4 at 2.22 and 4 at 2.43 Å)", "Cu": "6 O (4 at 1.97 and 2 at 2.41 Å) [CuO₆ octahedron, uneven bonds, angles 83 to 97°]", "B1": "4 O at 1.47 Å", "B2": "3 O (1 at 1.34 and 2 at 1.39 Å)", "O1": "2 B at 1.39 Å (129° apart) and 1 Cu at 2.41 Å", "O2": "1 B at 1.34 Å, 1 Cu at 1.97 Å (B–O–Cu 127°) and 1 Tm at 2.22 Å", "O3": "2 B at 1.39 and 1.47 Å (131° apart) and 1 Tm at 2.43 Å"}, "shortest_distances_of_other_pairs_Å": {"Tm–Cu": 3.15}, "lowest_mixture_of_other_formulas": [{"formula": "TmB3O6", "space_group": "Pnma", "share_of_atoms": 0.588, "formation_energy_eV_per_atom": -3.014, "structure_is_from": "the Materials Project"}, {"formula": "CuB2O4", "space_group": "I-42d", "share_of_atoms": 0.412, "formation_energy_eV_per_atom": -2.092, "structure_is_from": "the Materials Project"}], "energy_above_that_mixture_meV_per_atom": 22}, "measured": ["Measured at an unlisted temperature, in space group Iba2: a = 6.220 Å, b = 8.447 Å and c = 12.660 Å (Zeitschrift für Naturforschung B 50, 762, 1995; COD 7209484). The relaxed volume is 1.0% smaller. The relaxed crystal is more symmetric than the measured one: its cell's shape differs by strains of up to 0.7%, and its atoms are displaced by up to 0.07 Å.", "Measured on TmCuB5O10 (Iba2): volume 9.78 Å³/atom (diffraction)."], "structure": {"cell": {"a": 6.164, "b": 8.478, "c": 12.6}, "sites": [["Tm", "4a", 0, 0, 0.25], ["Cu", "4c", 0, 0, 0], ["B", "4b", 0.5, 0, 0.25], ["B", "16k", 0.1175, 0.308, 0.0992], ["O", "8j", 0.1486, 0.3751, 0], ["O", "16k", 0.0639, 0.1556, 0.1119], ["O", "16k", 0.1513, 0.4052, 0.1863]], "relaxed_in": "r²SCAN", "before_relaxation": {"source": "a measured one from the Crystallography Open Database", "space_group": "Iba2", "cell": {"a": 6.22, "b": 8.447, "c": 12.66}, "sites": [["Tm", "4a", 0, 0, 0], ["Cu", "4a", 0, 0, 0.2481], ["B", "4b", 0, 0.5, 0.4949], ["B", "8c", 0.1159, 0.3101, 0.1483], ["B", "8c", 0.1177, 0.3069, 0.3461], ["O", "8c", 0.0533, 0.1582, 0.3566], ["O", "8c", 0.0689, 0.1548, 0.1355], ["O", "8c", 0.1459, 0.4, 0.0599], ["O", "8c", 0.151, 0.3762, 0.2472], ["O", "8c", 0.153, 0.4103, 0.4323]]}}, "notes_on_the_results": {"notes": ["The crystal's relaxation began in space group Iba2 with 34 atoms in the primitive cell, and ended within 0.03 Å of the higher symmetry of space group Ibam.", "Through its 8 O, Tm shares edges with 2 Cu and 2 B, and corners with 8 B. Through its 6 O, Cu shares edges with 2 Tm, and corners with 8 B. Through its 4 O, B1 shares edges with 2 Tm, and corners with 4 B (B–O–B 131°). Through its 3 O, B2 shares corners with 2 Tm, 2 Cu and 2 B (B–O–B 129 to 131°).", "The formation energy is relative to hcp Tm (taken without spin, though weak 5d moments would lower that metal by about 25 meV per atom in r²SCAN with 4f frozen), fcc Cu, α-rhombohedral B and O₂ molecules.", "The relaxed crystal is itself among the listed phases, one from the Materials Project, and the Materials Project or the COD lists a sample in its space group.", "The magnetic order is undecided, since the lowest states are too close to rank with confidence.", "The gap depends on the order: in r²SCAN and on the same k-points, another state, with opposed spins and no net moment, has a gap that is 0.12 eV wider.", "The band gap is indirect, from Γ to a point near k = (0, 0.54, 0). Both edges of the gap belong to the minority spin. The least direct gap within one spin lies at Γ. Here k is in the reciprocal axes of the conventional cell.", "Without a U, the gap in r²SCAN of a compound with moments on an open d shell can be several times too narrow."]}, "run_times": {"relaxation_and_ground_state": ["The learned potential PET-OMat, first guess at the structure, which DFT may not use (34 atoms): 11 s on 4 vCPUs (AMD EPYC).", "Our DFT code, r²SCAN single point, 4 runs (34 atoms): from 15 s (32 k-points, light settings) to 49 s (32 k-points, spin-polarised) on 4 vCPUs (AMD EPYC), summing to 2.0 min.", "Our DFT code, r²SCAN single point, 10 runs (spin-polarised): from 11 s (34 atoms, 32 k-points, light settings) to 70 s (68 atoms, 63 k-points) on 16 vCPUs (AMD EPYC), summing to 4.3 min.", "Our DFT code, r²SCAN relaxation, 4 runs (spin-polarised): from 30 s (34 atoms, 32 k-points, 8 steps) to 84 s (68 atoms, 18 k-points, 9 steps) on 16 vCPUs (AMD EPYC), summing to 3.4 min.", "Our DFT code, r²SCAN single point with band energies, 3 runs (34 atoms, 135 k-points, spin-polarised): from 40 s (bands at 10 k-points) to 71 s (bands at 56 k-points) on 16 vCPUs (AMD EPYC), summing to 2.5 min.", "Together these used 2.9 vCPU-hours."]}}